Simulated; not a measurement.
{"fragment": "SiF3", "formula": "SiF3", "face": "NiSi(111)", "about": "Part of a network of reactions for the thermal atomic layer deposition of NiSi on itself. The slab was cut from the crystal at rev-vdW-DF2's lattice (a = 5.156, b = 3.364, c = 5.600 Å), and is 8.2 Å thick, with its lowest 57% of atoms held and Ni and Si outermost. In rev-vdW-DF2 it had the lowest surface energy, by only 1 to 3%, of 39 endings of 9 low-index faces that aren't polar, each in its smallest cell, at chemical potentials midway between those of the film's equilibria with its two neighbouring solids. In rev-vdW-DF2's tests of this slab with Cl, CO and an adatom, a finer k-mesh than the energies' moved an energy of adsorption by up to 0.01 eV (0.8%), a wider cell (where the site was the same) by 0.009 eV (0.7%), and more held layers by 0.03 eV (2.3%), where the percentages are of those energies' mean size.", "method": "Plane-wave PAW DFT. rev-vdW-DF2 made the structures and vibrations, from starts that learned potentials proposed, and r²SCAN+rVV10, optB88-vdW and RPBE are single points on those structures. optB88-vdW is close kin to rev-vdW-DF2, so their agreement shows little, and RPBE has no dispersion, so it binds large fragments too weakly. A star marks what is adsorbed. Each fragment is alone in its cell on a clean face, where a film that grows is crowded and rough. Energies are electronic, with no zero-point energy unless they say so. The slab is Ni42Si48, with its lowest 51 atoms held, in a cell of 1.16 nm² by 25 Å, with a dipole correction. Its k-mesh is 2×2 shifted for structures and 3×3 shifted for energies, which are extrapolated from a Gaussian smearing of 0.2 eV. Each energy had a search for lower electronic states. rev-vdW-DF2's also tested for a magnet, and the other methods have spin only where it found one. Free molecules and solids were relaxed in rev-vdW-DF2 too, in cells and meshes of their own, and each method has one cutoff for them and the slab. Atoms count as bonded within 1.22 times the sum of their covalent radii plus 0.1 Å, and hollows of different stacking aren't told apart. Wavenumbers are with the slab held still, so by the reduced mass the stretch of a bond to one of its atoms is too low, by up to about half where that atom is much the lighter.", "search": "The learned potential PET-MAD relaxed 112 starts, which were made by docking it at random sites. It then tried 64 changes to the lowest. Another learned potential relaxed 144 more starts. DFT relaxed 5 of the proposed structures.", "known_errors": ["Against 9 binding energies of H, O and small molecules on Ru, Rh and Ir, derived from measurements, the mean absolute error was 0.33 eV (29% of the mean size) in rev-vdW-DF2, 0.49 (43%) in r²SCAN+rVV10, 0.33 (29%) in optB88-vdW and 0.29 (25%) in RPBE. In rev-vdW-DF2, all of them were too strong. RPBE's error is mostly that of NH₃ and two alkanes, which it binds too weakly or not at all. In rev-vdW-DF2, 7 differences between them of over 0.2 eV (0.61 on average) were 25% off, and 100% had the right sign. So rev-vdW-DF2 missed our pass mark (0.2 eV and 25%, with differences under 50% off and 85% right in sign). Trends between faces are barely tested. No measured case had a halogen, a precursor or a large ligand, or was on Mo or a compound.", "A random 75 early fragments were searched again, about three times as hard and from another seed. In rev-vdW-DF2 that found a state over 0.1 eV lower (3% of a mean formation energy) in 6 of them, by at most 0.8 eV. The larger ones among them had had about 50 to 65 starts on PET-MAD, where later ones have 112."], "first_starts_that_became_something_else_on_PET-MAD": {"SiF2* + F*": 8, "SiF* + 2 F*": 1}, "formation_energy_eV": {"reaction": "3 HF(g) + SiH4(g) → SiF3* + 3.5 H2(g)", "rev-vdW-DF2": -4.67, "r²SCAN+rVV10": -5.03, "optB88-vdW": -4.88, "RPBE": -3.92, "range": "1.11 eV, 24% of their mean size (0.36 eV without RPBE)", "signs": "agree"}, "in_rev-vdW-DF2": {"bonded": "Si to 1 Si", "bonds_to_the_slab_Å": {"Si2–Si(s)": [2.34]}, "own_bonds_Å": {"F1–Si2": 1.6, "Si2–F3": 1.6, "Si2–F4": 1.59}, "bader_charge_e": -0.3, "bader_charges_e": {"F1": -0.86, "Si2": 2.25, "F3": -0.85, "F4": -0.85}, "work_function_eV": {"clean": 4.92, "with_it": 5.4}, "largest_move_of_a_slab_atom_Å": 0.07, "wavenumbers_cm-1": "24 30 37 146 151 160 292 295 433 788 889 900", "poses_and_their_eV_above_it_on_the_structures_mesh": [["Si to 1 Si", 0.0], ["Si to 1 Ni", 0.22]], "structure_Å": "F1 0.00 0.00 2.81; Si2 1.09 1.05 2.30; F3 0.52 2.50 2.67; F4 2.39 0.84 3.19; Si(s) 1.58 0.89 0.02"}, "run_times": ["a search for a fragment's poses with the learned potential PET-MAD (94 atoms): 654 s on 16 vCPUs (AMD EPYC).", "relaxations with a learned potential, and not DFT (94 atoms): 18 s on one shared H100.", "rev-vdW-DF2 relaxation of a slab, 6 runs (90 to 94 atoms): 40 to 201 s each on 16 vCPUs (AMD EPYC).", "rev-vdW-DF2 single point on a slab, with a search for lower electronic states, 3 runs (90 to 94 atoms): 27 to 384 s each on 16 vCPUs (AMD EPYC).", "r²SCAN+rVV10 single point on a slab, with a search for lower electronic states, 2 runs (90 to 94 atoms): 126 to 187 s each on 16 vCPUs (AMD EPYC).", "optB88-vdW single point on a slab, with a search for lower electronic states, 2 runs (90 to 94 atoms): 44 to 79 s each on 16 vCPUs (AMD EPYC).", "RPBE single point on a slab, with a search for lower electronic states, 2 runs (90 to 94 atoms): 29 to 64 s each on 16 vCPUs (AMD EPYC).", "rev-vdW-DF2 force constants of an adsorbate by finite differences in the DFT code (94 atoms): 488 s on 16 vCPUs (AMD EPYC)."]}